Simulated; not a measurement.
{"formula": "VRu4Ga3", "space_group": "I4/mmm", "property": "orbital make-up of the electronic states", "method": {"name": "r²SCAN, with Löwdin's projections of the states", "program": "our DFT code", "known_error": "In our tests on 61 crystals, our DFT code and VASP agreed within 0.05 eV on a centre and 1 point on a share nine times in ten, but another choice of orbitals often changes a share by 10 to 60% of itself, and typically moves a centre by 0.1 eV, or by 0.3 for an early metal's d and 0.7 for a metal's p."}, "notes": ["Our DFT code projects the states on free atoms' orbitals, made orthogonal by Löwdin's method, and our own script averages over energy, so counts and shares are approximate.", "A shell's centre is the mean energy of the middle 80% of its filled states, over all its element's atoms, and its marks are the means around their 10% and 90% points. Its count includes its share of the bonds, so a formally empty shell has one too.", "Energies are from the Fermi level, and states are counted down to −12 eV, or −17 for V 3d, Ga 4s and Ga 4p. A shell may have gaps between its marks, so its centre is a mean and needn't be a level. Weight in a distant band can pull a mark far out, and the centre too.", "Densities of states are of both spins, and are converged to about 5%, except beside narrow peaks and in dips. Those at the Fermi level are averaged over about 0.1 eV, so beside a steep edge they take in its tail.", "The rest of the states lies in shells that aren't named, such as most elements' outer s, or in no orbital, as between the atoms. Most metals' empty p shells aren't projected on, so their neighbours' counts and shares take in part of that weight."], "values": {"filled_shells": {"V 3d": {"electrons_per_atom": 3.6, "centre_eV": -2.57, "lower_mark_eV": -4.5, "upper_mark_eV": -1.0}, "Ru 4d": {"electrons_per_atom": 7.4, "centre_eV": -2.34, "lower_mark_eV": -4.9, "upper_mark_eV": -0.5}, "Ga 4s": {"electrons_per_atom": 1.0, "centre_eV": -7.53, "lower_mark_eV": -9.5, "upper_mark_eV": -4.0}, "Ga 4p": {"electrons_per_atom": 2.1, "centre_eV": -3.85, "lower_mark_eV": -7.4, "upper_mark_eV": -1.2}}, "states_at_the_fermi_level_per_eV_per_atom": 0.66, "mean_states_per_eV_per_atom_in_ranges_from_the_fermi_level": {"−1.5 to 0 eV": 1.05, "−0.3 to 0 eV": 0.8, "0 to 0.3 eV": 0.41, "0 to 1.5 eV": 0.65}, "shares_at_the_fermi_level_percent": {"Ru 4d": 79, "V 3d": 8, "Ga 4p": 7, "Ga 4s": 1, "the rest": 5}, "states_at_the_fermi_level_per_eV_per_atom_of_its_element": {"V 3d": 0.41, "Ru 4d": 1.04, "Ga 4s": 0.023, "Ga 4p": 0.13}}, "structure": {"cell": {"a": 4.237, "c": 11.938}, "sites": [["V", "2a", 0, 0, 0], ["Ru", "8g", 0, 0.5, 0.1253], ["Ga", "2b", 0, 0, 0.5], ["Ga", "4e", 0, 0, 0.2496]], "relaxed_in": "r²SCAN", "starting_structure": "a calculated one from the Alexandria database"}, "ground_state": {"method": "r²SCAN", "program": "our DFT code", "energy_above_hull_meV_per_atom": 1, "magnetic_order": "none"}, "notes_on_the_results": {"notes": ["Within 1.5 eV of the Fermi level the density of states, per eV and atom and averaged over about 0.1 eV, is highest (2.33) at +1.40 eV. Within 1.5 eV of the Fermi level it is lowest (0.14) at +0.75 eV."]}, "run_times": {"this_property": ["Our DFT code, r²SCAN single point with density of states (8 atoms, 9×9×9 k-mesh, 17×17×17 k-mesh for the density of states): 18 s on 16 vCPUs (AMD EPYC)."]}}